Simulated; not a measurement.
{"formula": "V5CP2", "space_group": "Pbam", "property": "electric field gradients and quadrupole couplings", "method": {"name": "r²SCAN", "program": "dft", "known_error": "In our tests on 74 crystals, 83 quadrupole couplings of various elements lay typically 10% from the measured ones, and within 25% four times in five, though small ones can be far off."}, "notes": ["The gradients are for atoms at rest. Vzz is the tensor's principal value of largest size. A coupling is the size of eQVzz/h, for the isotope's tabulated quadrupole moment Q (Stone, IAEA, INDC(NDS)-0833, 2021). A site's number counts its element's sites in the structure's order."], "caution": "Some of these results are doubtful; see the notes after them.", "values": {"sites": {"V1": {"Vzz_1e21_V_per_m2": -1.99, "asymmetry": 0.46, "Vzz_axis": "at 75° to its shortest bond (to P)", "isotope": "51V", "quadrupole_coupling_size_MHz": 2.5, "highest_NQR_line_MHz": 0.523}, "V2": {"Vzz_1e21_V_per_m2": -5.64, "asymmetry": 0.32, "Vzz_axis": "at 17° to its shortest bond (to C)", "isotope": "51V", "quadrupole_coupling_size_MHz": 7.09, "highest_NQR_line_MHz": 1.5}, "V3": {"Vzz_1e21_V_per_m2": 3.33, "asymmetry": 0.07, "Vzz_axis": "at 79° to its shortest bond (to C)", "isotope": "51V", "quadrupole_coupling_size_MHz": 4.19, "highest_NQR_line_MHz": 0.897}, "C": {"Vzz_1e21_V_per_m2": -1.1, "asymmetry": 0.49}, "P": {"Vzz_1e21_V_per_m2": 2.04, "asymmetry": 0.76}}}, "structure": {"cell": {"a": 6.436, "b": 9.165, "c": 3.143}, "sites": [["V", "2a", 0, 0, 0], ["V", "4g", 0.1346, 0.3062, 0], ["V", "4h", 0.1914, 0.5641, 0.5], ["C", "2c", 0, 0.5, 0], ["P", "4h", 0.083, 0.8216, 0.5]], "relaxed_in": "r²SCAN", "starting_structure": "a calculated one from the Alexandria database"}, "ground_state": {"method": "r²SCAN", "program": "dft", "energy_above_hull_meV_per_atom": 11, "magnetic_order": "none"}, "notes_on_the_results": {"notes": ["By Löwdin's projections, V1's d orbitals hold 4.20 electrons, and dxy + dx²−y² − (dxz + dyz)/2 − dz² is −0.10, with z along the axis of Vzz; V2's d orbitals hold 4.09 electrons, and dxy + dx²−y² − (dxz + dyz)/2 − dz² is −0.10, with z along the axis of Vzz; V3's d orbitals hold 3.98 electrons, and dxy + dx²−y² − (dxz + dyz)/2 − dz² is +0.05, with z along the axis of Vzz. These counts move charge from anions to cations, so they compare only between sites with like neighbours, and to about 0.03 electron. A positive imbalance makes Vzz more positive, but uneven p orbitals, which aren't counted, often outweigh it.", "At C and P, a coarser mesh of k-points may change the gradient by up to a quarter, or by 0.04 × 10²¹ V/m² where it is small."]}, "run_times": {"this_property": ["r²SCAN single point with electric field gradients, 2 runs (16 atoms): 11 s (480 k-points) and 17 s (980 k-points) on 16 vCPUs (AMD EPYC).", "r²SCAN single point (16 atoms, 480 k-points): 17 s on 16 vCPUs (AMD EPYC).", "Together these used 12 vCPU-minutes."]}}